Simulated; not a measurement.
{"formula": "Hg4Te3S", "space_group": "P-4m2", "property": "vacancy", "of": {"defect": "Hg vacancy", "charge": 0}, "method": {"name": "r²SCAN+rVV10 supercell, relaxed in a fixed cell", "program": "dft", "known_error": "In 25 pure metals the vacancy's energy was 0.3 eV from the measured one on average and up to 1.1 eV off; no alloy or metallic compound was checked, and of magnetic compounds only two oxides, whose O vacancies were 0.3 and 0.9 eV too high."}, "notes": ["An element's sites are numbered in the order in which the structure lists them.", "The values leave out spin–orbit coupling."], "caution": "The crystal's structure or ground state is in some doubt; see the notes after the results.", "structure": {"cell": {"a": 4.521, "c": 12.639}, "sites": [["Hg", "2g", 0, 0.5, 0.1328], ["Hg", "2g", 0, 0.5, 0.6036], ["Te", "1a", 0, 0, 0], ["Te", "2f", 0.5, 0.5, 0.2648], ["S", "1d", 0, 0, 0.5]], "relaxed_in": "r²SCAN+rVV10", "starting_structure": "a calculated one, made by putting other elements into a structure from the Materials Project or the Crystallography Open Database and relaxing it with the learned potential PET-OMat"}, "values": {"formation_energy_with_its_atom_put_in_its_element_eV": null, "element_as": null, "change_of_net_moment_muB": null}, "ground_state": {"method": "r²SCAN+rVV10", "program": "dft", "energy_above_hull_meV_per_atom": 30, "magnetic_order": "none"}, "notes_on_the_results": {"notes": ["Its energy isn't settled. Of the 29 atoms over 5.2 Å away, it moves 3 by more than the 0.5 Å that is allowed. The largest such move is Hg's 0.86 Å, so the supercell may be too small for it, or the crystal unstable. In a supercell of 48 atoms that repeats every 10.1 Å, the calculation gave 1.22 eV for the vacancy on Hg2, against solid Hg (space group R-3m). A lone vacancy's energy in this crystal may be very different, so nothing here counts as a value. A learned potential (PET-OMat) gave DFT its first guess.", "The remaining notes are on the crystal's structure and ground state.", "The ground state's bands, in r²SCAN+rVV10, touch or overlap only slightly, and that functional can close a real gap."]}, "run_times": {"this_property": ["The learned potential PET-OMat, relaxations of a supercell with a vacancy (47 atoms, 2 defect positions): 40 s on 16 vCPUs (AMD EPYC).", "r²SCAN+rVV10 relaxation in a fixed cell, 6 runs (12 k-points): from 59 s (47 atoms, 6 steps) to 6.1 min (47 atoms, 21 steps) on 16 vCPUs, summing to 15 min.", "r²SCAN+rVV10 single point (8 atoms, 600 k-points): 46 s on 16 vCPUs (AMD EPYC).", "r²SCAN+rVV10 single point (8 atoms, 72 k-points): 31 s on 4 vCPUs (Intel Xeon Platinum 8488C).", "r²SCAN+rVV10 single point, 5 runs: from 30 s (47 atoms, 12 k-points) to 6.8 min (48 atoms, 100 k-points) on 16 vCPUs, summing to 18 min.", "Together these used 9.5 vCPU-hours.", "Its runs, timed or not, include those on the perfect crystal, but not any shared ones behind its element's energy."]}}